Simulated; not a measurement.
{"formula": "Ni3Ir13", "space_group": "Amm2", "property": "Bader charges", "method": {"name": "r²SCAN, with Bader's analysis of the density", "program": "our DFT code", "known_error": "In our tests on over 100 crystals, our DFT code's and VASP's mean charges of an element differed by 0.01 e in the median, and by about 0.3 e at most, in perchlorates, where our DFT code's match a calculation with all the electrons."}, "notes": ["Sites are numbered by element in the order of the structure's list, and are given only where an element's atoms differ by 0.05 e or more.", "A Bader charge is not an oxidation state: in a salt it's usually smaller, and in an alloy it also counts how the atoms share the space.", "Our own script averages the atoms' charges, and gives any maximum of the density on a bond between two like atoms of a non-metal or metalloid to those atoms.", "Electrons between the atoms, as in an electride, count as an atom's unless the density has a maximum there.", "The values leave out spin–orbit coupling.", "The remaining notes are on the crystal's structure and ground state.", "r²SCAN can give a metal moments that are too large, or that the real one lacks, and can choose the wrong order."], "values": {"mean_charges_e": {"Ni": 0.34, "Ir": -0.08}, "charges_of_unlike_sites_e": {"Ir1": -0.07, "Ir2": -0.03, "Ir3": -0.12, "Ir4": -0.01, "Ir5": -0.12, "Ir6": -0.09, "Ir7": -0.1}, "mean_basin_volumes_Å3": {"Ni": 10.0, "Ir": 14.5}}, "structure": {"cell": {"a": 5.424, "b": 8.639, "c": 9.353}, "sites": [["Ni", "2a", 0, 0, 0], ["Ni", "4c", 0.2495, 0, 0.2487], ["Ir", "2a", 0, 0, 0.4986], ["Ir", "2b", 0.5, 0, 0.4992], ["Ir", "2b", 0.5, 0, 0.9976], ["Ir", "4c", 0.2501, 0, 0.7494], ["Ir", "4d", 0, 0.247, 0.3311], ["Ir", "4e", 0.5, 0.2463, 0.3314], ["Ir", "8f", 0.2479, 0.2461, 0.0828]], "relaxed_in": "r²SCAN", "starting_structure": "a calculated one from the Alexandria database"}, "ground_state": {"method": "r²SCAN", "program": "our DFT code", "energy_above_hull_meV_per_atom": 80, "magnetic_order": "antiferromagnetic"}, "run_times": {"this_property": ["Our DFT code, r²SCAN single point with Bader charges (32 atoms, 224 k-points, spin-polarised): 27 min on 16 vCPUs (AMD EPYC)."]}}